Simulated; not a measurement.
{"formula": "Ba3S4I2", "space_group": "C2/c", "property": "point defect", "of": {"defect": "Ba vacancy", "site": ["Ba", "4e", 0, 0.1776, 0.25]}, "method": {"name": "HSE06 supercell at one k-point, with the atoms held where r²SCAN+rVV10 left them after a search in PBEsol, and corrected for its size", "program": "VASP 6.6.1, with our DFT code for the band gap and the permittivities, and pydefect 0.10.1 for the correction"}, "notes": ["Charges from +2 to −2 were calculated, in a supercell of 54 atoms whose images lie 10.1 Å apart. There, at one mean-value k-point, away from Γ, VASP relaxed 16 defect structures with PBEsol, and then, with r²SCAN+rVV10, the best at each charge that the defect held. A relaxation stops, often at its first step in the second functional, once it is predicted to gain under 4 meV more in the first or 8 meV in the second, and that gain is counted. One that runs out of steps may have up to 50 meV left. The size correction (after Kumagai and Oba) uses a static permittivity of 8.4 to 9.7 by axis. Of two sites it is on the one that is lowest at a charge of 0, by 0.27 eV in PBEsol. Its other charges were started only there, and on another site its levels may differ.", "VASP then ran HSE06 on four of the defect's structures and on the perfect cell, with the atoms held. Those are the states that were stable in r²SCAN or might become so, and the hybrid hasn't tested any other charge. The valence-band top is the perfect cell's highest level, moved by r²SCAN's step from its k-point to the true top, and the gap of 3.3 eV is HSE06's by our DFT code. These values leave out spin–orbit coupling, which hardly changes the ground state's gap.", "The remaining notes are on the crystal's structure and ground state.", "The gap in r²SCAN+rVV10 is typically 20 to 30% too narrow, by our tests."], "caution": "Some of these results are doubtful; see the notes after them.", "structure": {"cell": {"a": 14.568, "b": 10.126, "c": 8.216, "beta": 101.91}, "sites": [["Ba", "4e", 0, 0.1776, 0.25], ["Ba", "8f", 0.1725, 0.4114, 0.7408], ["S", "8f", 0.0335, 0.4078, 0.9959], ["S", "8f", 0.2014, 0.2901, 0.4001], ["I", "8f", 0.1328, 0.0983, 0.9239]], "relaxed_in": "r²SCAN+rVV10", "starting_structure": "a calculated one from the Open Quantum Materials Database"}, "values": {"stable_charges": null, "transition_levels": null}, "ground_state": {"method": "r²SCAN+rVV10", "program": "our DFT code", "energy_above_hull_meV_per_atom": 0, "magnetic_order": "none"}, "notes_on_the_results": {"notes": ["Its levels in HSE06 aren't settled, since not every run finished soundly.", "Counting from the valence-band top, the study from r²SCAN+rVV10's energies, in the same gap, has (+1/0) at 0.37 eV; (0/−1) at 0.75 eV; (−1/−2) at 1.20 eV.", "These further numbers aren't settled. By HSE06's own states, at +1, 0 and −2, (+1/0) lies 0.31 eV above the valence-band top, and (0/−2) lies 0.81 eV above the valence-band top."], "on_the_method": {"known_error": "This sort of defect wasn't checked systematically, but donors' levels deeper than 0.1 eV were 0.3 eV from measured ones on average, and anion vacancies' 0.5 eV."}}, "run_times": {"this_property": ["Our DFT code, r²SCAN single point (18 atoms, 18 k-points): 14 s on 4 vCPUs (AMD EPYC).", "Our DFT code, r²SCAN single point (18 atoms, 72 k-points): 11 s on 16 vCPUs (AMD EPYC).", "Our DFT code, r²SCAN single point with band energies, 3 runs (18 atoms, 18 k-points): from 10 s (bands at 17 k-points) to 17 s (bands at 68 k-points) on 16 vCPUs (AMD EPYC), summing to 41 s.", "Our DFT code, HSE06 single point with band energies (18 atoms, 18 k-points, bands at 2 k-points): 2.5 min on 32 vCPUs (AMD EPYC).", "Our DFT code, r²SCAN single point with band energies (18 atoms, 36 k-points, bands at 4 k-points): 23 s on 4 vCPUs (AMD EPYC).", "Our DFT code, r²SCAN DFPT Γ-point phonons, permittivity and Born charges with their ground state (18 atoms, 30 k-points, further k-points of its own for the field's response): 71 s on 16 vCPUs (AMD EPYC).", "pydefect, finite-size charge corrections, 17 runs: 2 to 3 s each on 4 vCPUs (AMD EPYC), summing to 40 s.", "Its runs, timed or not, include those on the perfect crystal, and the semilocal search for the defect's structures."]}}